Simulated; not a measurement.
{"reaction": "[GaF₅(H₂O)]²⁻ + F⁻ ⇌ [GaF₆]³⁻ + H₂O", "what": "Binding of F⁻, to give Ga(III) with 6 × fluoride, at a net charge of −3", "ligand": {"name": "fluoride", "as_a_neutral_molecule": "HF", "SMILES_without_its_movable_protons,_and_with_its_donors_numbered": "[F-:1]"}, "about": "An equilibrium in water at 25 °C and infinite dilution, of the sort that decides what wet etches, cleans and polishes dissolve and keep in solution. A complex here has one central atom, and is given in its lowest form found, with whatever number of bound waters that has. Ions and ligands are crossed to fill series, so many of these species would really precipitate, polymerise or react further, or form too slowly to be seen, and none of that is considered.", "series": ["Binding of F⁻, to give M(III) with 6 × fluoride, at a net charge of −3", "Binding of L, with a charge of −1, to give Ga(III) with 6 × L, at a net charge of −3", "Binding of F⁻, to give Ga(III) with n × fluoride, at a net charge of +3 − n"], "method": {"solvent": "There are two models of the water, both inside a continuum. The fuller one gives each solute 12 explicit outer waters, beyond any that are bound to its centre. The other has no outer waters. The continuum has no hydrogen bonds, and hydrates small or highly charged ions too weakly, so without outer waters a reaction that neutralises charge is often too favourable by many powers of ten.", "structures": "The learned potential OrbMol-v2, with a cheap continuum and corrections from DFT, searched the number of bound waters, the donors, the protons' places, the shape and the conformation. The lowest forms were then relaxed in B3LYP-D4 by PySCF, in C-PCM water with SMD's radii, with def2-SVP on H to F, def2-TZVP on heavier atoms (less the main groups' f functions), and diffuse functions on N, chalcogens and halogens. They were ranked by their free energy in ωB97M-V, the main method, less 8 kJ/mol for each bound water, which is our estimate of its gain from outer waters. The lowest was given outer waters, as were any close second and any likely form with one or two more bound waters, which may last only among outer ones. The lowest of those was then taken, by that method and the potential's vibrations, or by DFT's own where those were in doubt. It's used in every method. The model with no outer waters uses the form from which that cluster was begun, which needn't be its own lowest. Except under its clusters, a species is described below as it is with no outer waters.", "outer_waters": "The learned potential searched about 250 arrangements of the outer waters on that form, and B3LYP-D4 relaxed the whole of the likeliest cluster in which the solute keeps its protons and ligands. Its vibrations are from one-sided differences of DFT's forces, less the potential's estimate of their anharmonic error. A solute X has the chemical potential of X(H₂O)₁₂, less that of (H₂O)₁₂ at a twelfth of the liquid's concentration. One minimum so stands for the liquid's many arrangements. Bound waters may come off as it relaxes, which leaves more than 12 outer ones, and those further ones are subtracted at water's own chemical potential. The solute's conformation isn't searched again among the waters, so it may keep an inner hydrogen bond that they would really open. A free ligand, or an ion with only water's ligands, usually has the mean of two or three independent searches. Any CCSD(T) value with outer waters is ωB97M-V's, plus what CCSD(T) changes in the reaction without them, in which each proton is for this counted as H₃O⁺ less H₂O. There is none if a species has another form among the waters.", "free_energies": "All methods share the terms for nuclear motion: a rigid rotor with B3LYP-D4's unscaled harmonic vibrations, from differences of its forces, with Grimme's free-rotor entropy for modes under about 100 cm⁻¹. Small imaginary wavenumbers, which waters' nearly free turns often give, count as real. The terms include the spin's multiplicity and the symmetry number, which for a complex and its clusters is that of its donors on the nearest ideal polyhedron, halved if it's chiral and its ligand isn't. A linear complex has the whole molecule's, if that is larger. Other forms, conformers and orbital degeneracy aren't counted. Solutes are at 1 mol/L, and water is the pure liquid.", "energies": "Final energies are single points by PySCF, in the def2-TZVPD basis with density fitting, in SMD's continuum of water at 25 °C, with SMD18's radii for Br and I and at least 2 Å for each metal. Elements past Kr have def2's scalar-relativistic core potentials, and there is no other relativity, no spin–orbit coupling and no counterpoise correction. The second continuum is C-PCM, with 1.2 times the van der Waals radii (1.32 Å for H, and at least 2.4 Å for metals) and no surface tensions. The values in a vacuum are on the same structures. There most ions with two or more negative charges don't bind their last electrons, which only the basis holds in.", "water": "With outer waters, a water molecule's chemical potential is the step from (H₂O)₁₂ to (H₂O)₁₃, by the means of about 16 searches of each. Without them, it's that of one molecule in the continuum, at 55.34 mol/L.", "properties": "Charges, spins and Wiberg's bond orders are of ωB97M-V's orbitals in SMD, in intrinsic atomic orbitals that are built on the free atoms' Hartree–Fock orbitals. The frontier levels are that calculation's too, where the lowest empty one is often a diffuse state, and the dipole is about the centre of mass.", "tests": "Of 464 species that were searched again with twice the starts, 13 came out over 14 kJ/mol lower with outer waters, which is 2.5 powers of ten in a constant, and 13 as much higher. The largest fall was 25 kJ/mol. Of 925 searches of outer waters on ions that had several, 1 ended over 25 kJ/mol above their middle one, or the lower of two. Such a stray is left out, but wouldn't be noticed in a complex with a ligand, which nearly always has only one. In 189 reactions with no outer waters, ωB97M-V/def2-QZVPPD was 2.9 kJ/mol from the main method on average (4.2% of their free energies' mean size). In 189 reactions with no outer waters, ωB97M-V by Psi4 was 0.9 kJ/mol from the main method on average (1.3% of their free energies' mean size).", "runs": "The runs below include those on rival forms, whose warnings needn't apply to the forms that are used."}, "results": [{"model": "with 12 outer waters", "equation": "[GaF₅(H₂O)]²⁻ + F⁻ ⇌ [GaF₆]³⁻ + H₂O", "known_error": "Against 553 binding constants that were measured, or follow from measured constants, ωB97M-V's values with 12 outer waters were 2.5 powers of ten off on average (50% of their mean size), with a mean error of +1.8. The other methods' average misses were: PBE0-D3(BJ) 3.3, r²SCAN-D4 2.9, CCSD(T) 2.5 (on 131). Between like-charged cases that differ only in the ion or the ligand, the 2741 changes were off by 67% of their measured mean size, and 92% of the 1754 of a power of ten or more had the right sign. Within one oxidation state, the 2708 changes were off by 67% of their measured mean size, and 92% of the 1736 of a power of ten or more had the right sign. The check of ωB97M-V, whose marks were 2 powers of ten, 50% and 85%, was missed. For the 270 with a ligand that we class, like this one, as binding by one donor, the mean error was +0.3, with a standard deviation of 1.9. For the 7 with this ion, the mean error was +3.3, with a standard deviation of 3.2. For the 44 with this ligand, the mean error was +0.1, with a standard deviation of 1.5. Too few have this case's charges to give an error for those.", "scatter": "Independent searches of one solute's outer waters scatter by about 6 kJ/mol, which here is a standard deviation of about 1.5 in the value.", "log₁₀ K of binding": {"ωB97M-V": 0.2, "PBE0-D3(BJ)": -0.5, "r²SCAN-D4": 0.2}, "agreement": "The 3 methods differ in sign, and span 0.7. They share the structures and the model of the water, whose errors aren't in that spread."}, {"model": "with no outer waters", "equation": "[GaF₅]²⁻ + F⁻ ⇌ [GaF₆]³⁻", "known_error": "Against 553 binding constants that were measured, or follow from measured constants, ωB97M-V's values with no outer waters were 9.3 powers of ten off on average (185% of their mean size), with a mean error of +9.3. The other methods' average misses were: PBE0-D3(BJ) 10.0, r²SCAN-D4 10.1, LC-ωPBE-D3(BJ) 10.4, CCSD(T) 9.1 (on 188). Between like-charged cases that differ only in the ion or the ligand, the 2741 changes were off by 121% of their measured mean size, and 93% of the 1754 of a power of ten or more had the right sign. Within one oxidation state, the 2708 changes were off by 120% of their measured mean size, and 93% of the 1736 of a power of ten or more had the right sign. The check of ωB97M-V, whose marks were 2 powers of ten, 50% and 85%, was missed. For the 270 with a ligand that we class, like this one, as binding by one donor, the mean error was +6.9, with a standard deviation of 5.1. For the 7 with this ion, the mean error was +16.2, with a standard deviation of 8.6. For the 44 with this ligand, the mean error was +14.4, with a standard deviation of 3.7. Too few have this case's charges to give an error for those.", "log₁₀ K of binding": {"ωB97M-V": 4.0, "PBE0-D3(BJ)": 2.5, "r²SCAN-D4": 5.0, "LC-ωPBE-D3(BJ)": 2.2}, "agreement": "The 4 methods agree in sign, and span 2.8, or 70% of ωB97M-V's value. They share the structures and the model of the water, whose errors aren't in that spread.", "in_another_continuum": {"ωB97M-V in C-PCM": 2.1}}], "free_energy's_parts_kJ_per_mol": {"ωB97M-V energy in a vacuum": 635.8, "ωB97M-V SMD solvation": -691.4, "B3LYP-D4 nuclear motion, with spin and symmetry": 32.5, "total with no outer waters": -23.1, "ωB97M-V change to the model with outer waters": 21.9, "total with 12 outer waters": -1.2}, "second_search": {"about": "The species were searched again, with twice the starts and other random numbers, and their outer waters once more. The record's other values are the first search's.", "equation": "[GaF₅(H₂O)]²⁻ + F⁻ ⇌ [GaF₆]³⁻ + H₂O", "ωB97M-V's log₁₀ K of binding": {"with 12 outer waters": -0.7, "with no outer waters": 5.7}, "ωB97M-V_free_energy_above_the_first_search's_form_with_no_outer_waters_kJ_per_mol": {"[GaF₅]²⁻": 9.7, "F⁻": 0.0, "[GaF₆]³⁻": 0.1}}, "species": [{"species": "[GaF₅]²⁻", "spin": "singlet", "coordination_number": 5, "shape": "trigonal bipyramidal", "bonds_to_the_centre": [{"donor": "F", "B3LYP-D4_lengths_Å": [1.863, 1.863, 1.863, 1.905, 1.905], "ωB97M-V_bond_orders": [0.51, 0.51, 0.51, 0.47, 0.47]}], "ωB97M-V_charges_e": {"Ga": 1.45, "F, on average": -0.69}, "ωB97M-V_levels_eV": {"highest filled": -11.356, "lowest empty": 0.808}, "ωB97M-V_dipole_D": 0.04, "ωB97M-V_SMD_solvation_energy_kJ_per_mol": -869.2, "B3LYP-D4_zero_point_energy_kJ_per_mol": 22.7, "symmetry_number": 6, "searched": {"relaxations by the learned potential": 352, "constitutions ranked by DFT": 5, "forms that DFT began to relax": 8}, "other_forms": [{"form": "[GaF₅(H₂O)]²⁻", "spin": "singlet", "shape": "octahedral", "donors": {"F": 5, "H₂O": 1}, "free_energy_above_it_with_no_outer_waters_kJ_per_mol": {"ωB97M-V": 10.4, "PBE0-D3(BJ)": 17.2, "r²SCAN-D4": 7.8, "LC-ωPBE-D3(BJ)": 17.6}}], "its_clusters_with_outer_waters": [{"its_form_in_this_cluster": {"form": "[GaF₅(H₂O)]²⁻", "spin": "singlet", "shape": "octahedral", "donors": {"F": 5, "H₂O": 1}}, "hydrogen_bonds_given_to_the_outer_waters": 2, "hydrogen_bonds_taken_from_them": 9, "ωB97M-V_charge_on_them_e": -0.37, "B3LYP-D4_bonds_to_the_centre_Å": {"F": [1.899, 1.903, 1.906, 1.924, 1.965], "H₂O": [2.079]}, "ωB97M-V_chemical_potential_less_that_with_no_outer_waters_kJ_per_mol": -54.9}]}, {"species": "F⁻", "spin": "singlet", "ωB97M-V_most_negative_donor's_charge_e": -1.0, "ωB97M-V_levels_eV": {"highest filled": -10.196, "lowest empty": 3.901}, "ωB97M-V_dipole_D": 0.0, "ωB97M-V_SMD_solvation_energy_kJ_per_mol": -358.7, "B3LYP-D4_zero_point_energy_kJ_per_mol": 0.0, "symmetry_number": 1, "its_clusters_with_outer_waters": [{"hydrogen_bonds_given_to_the_outer_waters": 0, "hydrogen_bonds_taken_from_them": 5, "ωB97M-V_charge_on_them_e": -0.36, "ωB97M-V_chemical_potential_less_that_with_no_outer_waters_kJ_per_mol": -73.5}, {"hydrogen_bonds_given_to_the_outer_waters": 0, "hydrogen_bonds_taken_from_them": 4, "ωB97M-V_charge_on_them_e": -0.35, "ωB97M-V_chemical_potential_less_that_with_no_outer_waters_kJ_per_mol": -68.4}, {"hydrogen_bonds_given_to_the_outer_waters": 0, "hydrogen_bonds_taken_from_them": 4, "ωB97M-V_charge_on_them_e": -0.33, "ωB97M-V_chemical_potential_less_that_with_no_outer_waters_kJ_per_mol": -70.5}]}, {"species": "[GaF₆]³⁻", "spin": "singlet", "coordination_number": 6, "shape": "octahedral", "bonds_to_the_centre": [{"donor": "F", "B3LYP-D4_lengths_Å": [1.942, 1.942, 1.945, 1.945, 1.945, 1.945], "ωB97M-V_bond_orders": [0.43, 0.43, 0.43, 0.43, 0.43, 0.43]}], "ωB97M-V_charges_e": {"Ga": 1.35, "F, on average": -0.73}, "ωB97M-V_levels_eV": {"highest filled": -10.71, "lowest empty": 0.979}, "ωB97M-V_dipole_D": 0.01, "ωB97M-V_SMD_solvation_energy_kJ_per_mol": -1919.2, "B3LYP-D4_zero_point_energy_kJ_per_mol": 26.1, "B3LYP-D4_symmetric_stretch_of_the_bonds_to_the_centre_cm⁻¹": 467, "symmetry_number": 24, "searched": {"relaxations by the learned potential": 352, "constitutions ranked by DFT": 2, "forms that DFT began to relax": 1}, "B3LYP-D4_harmonic_wavenumbers_cm⁻¹": "148 157 160 246 248 254 260 266 267 316 322 412 418 422 467", "B3LYP-D4_atoms_Å": "Ga 0.000 0.000 0.000; F 0.593 -1.650 -0.841; F -0.593 1.651 0.840; F -1.849 -0.474 -0.377; F 1.849 0.474 0.377; F 0.115 0.912 -1.711; F -0.115 -0.912 1.710", "its_clusters_with_outer_waters": [{"hydrogen_bonds_given_to_the_outer_waters": 0, "hydrogen_bonds_taken_from_them": 11, "ωB97M-V_charge_on_them_e": -0.69, "B3LYP-D4_bonds_to_the_centre_Å": {"F": [1.91, 1.934, 1.935, 1.935, 1.935, 1.94]}, "ωB97M-V_chemical_potential_less_that_with_no_outer_waters_kJ_per_mol": -103.8}], "the_first_cluster's_B3LYP-D4_atoms_Å": "Ga 0.000 0.000 0.000; F 0.152 -1.837 -0.504; F -0.161 1.860 0.503; F -1.901 -0.251 0.295; F 1.898 0.242 -0.287; F -0.341 0.474 -1.845; F 0.315 -0.423 1.862; O 3.644 -1.540 0.714; H 3.057 -0.878 0.282; H 3.065 -2.334 0.783; O 1.642 3.789 -0.068; H 1.013 3.086 0.214; H 2.242 3.310 -0.684; O -2.153 3.359 -0.503; H -2.769 2.682 -0.864; H -1.444 2.815 -0.089; O -3.688 1.133 -1.179; H -3.453 0.728 -2.039; H -3.095 0.649 -0.559; O 1.691 -3.552 0.798; H 1.120 -2.958 0.250; H 1.295 -3.454 1.690; O -2.438 -0.537 -3.179; H -1.630 -0.172 -2.749; H -2.698 -1.266 -2.576; O 2.967 2.099 -1.891; H 2.240 2.236 -2.542; H 2.628 1.365 -1.327; O 0.634 2.405 -3.418; H 0.239 1.693 -2.863; H 0.306 3.238 -3.005; O 2.748 -0.185 3.052; H 1.837 -0.175 2.685; H 3.238 -0.675 2.357; O -2.985 -2.331 -1.025; H -3.926 -2.293 -0.799; H -2.566 -1.629 -0.473; O -0.213 4.664 -1.992; H 0.491 4.502 -1.321; H -1.009 4.263 -1.571; O 0.253 -2.780 3.098; H 0.776 -2.648 3.902; H 0.232 -1.893 2.664"}], "run_times": ["a search by a learned potential (OrbMol-v2, with a cheap continuum), with single points by B3LYP-D4 in C-PCM water in PySCF, 3 runs (3 to 9 atoms): 18 to 71 s each on 8 vCPUs (AMD EPYC).", "relaxation of the likeliest forms by B3LYP-D4 in C-PCM water, in PySCF, 7 runs (3 to 9 atoms): 17 to 215 s each on 4 vCPUs (AMD EPYC, Intel Xeon).", "a search by a learned potential (OrbMol-v2, with a cheap continuum), with single points and forces by B3LYP-D4 in C-PCM water in PySCF, 2 runs (7 to 9 atoms): 69 to 75 s each on 8 vCPUs (AMD EPYC).", "vibrations by B3LYP-D4 in C-PCM water, in PySCF, 7 runs (3 to 9 atoms): 5 to 203 s each on 4 vCPUs (AMD EPYC).", "def2-TZVPD single points in PySCF, in four functionals in SMD water, and in ωB97M-V also in C-PCM and a vacuum, 11 runs (1 to 9 atoms): 8 to 255 s each on 4 vCPUs (AMD EPYC, Intel Xeon).", "a search of outer waters by a learned potential (OrbMol-v2, with a cheap continuum), 10 runs (37 to 45 atoms): 264 to 837 s each on 32 vCPUs (AMD EPYC, Intel Xeon).", "relaxation with outer waters by B3LYP-D4 in C-PCM water, in PySCF, 10 runs (37 to 45 atoms): 219 to 1,055 s each on 16 vCPUs (AMD EPYC, Intel Xeon).", "def2-TZVPD single points in PySCF, in three functionals in SMD water, 6 runs (42 to 45 atoms): 558 to 827 s each on 16 vCPUs (AMD EPYC, Intel Xeon).", "vibrations with outer waters by B3LYP-D4 in C-PCM water, in PySCF, 9 runs (37 to 45 atoms): 558 to 2,015 s each on 32 vCPUs (AMD EPYC).", "single point by B3LYP-D4 in C-PCM water, in PySCF (1 atoms): 10 s on 4 vCPUs (AMD EPYC).", "def2-TZVPD single points in PySCF, in three functionals in SMD water, 4 runs (37 atoms): 484 to 528 s each on 8 vCPUs (AMD EPYC).", "a search by a learned potential (OrbMol-v2, with a cheap continuum), with single points by B3LYP-D4 in C-PCM water in PySCF, 2 runs (7 to 9 atoms): 43 to 45 s each on 16 vCPUs (AMD EPYC).", "a search by a learned potential (OrbMol-v2, with a cheap continuum), with single points and forces by B3LYP-D4 in C-PCM water in PySCF, 2 runs (7 to 9 atoms): 50 to 56 s each on 16 vCPUs (Intel Xeon)."]}